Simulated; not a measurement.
{"formula": "Fr2NiH4", "space_group": "P4_2/mnm", "property": "band gap", "method": {"name": "HSE06, without phonons or spin–orbit coupling, but for the values that name the coupling", "program": "dft", "known_error": "In our tests on eight compounds of Cr, Fe, Co or Ni without moments, HSE06's gap was always wider than the measured one, by 0.5 to 2.3 eV, about as much as it lay above plain r²SCAN's."}, "notes": ["The change that spin–orbit coupling makes to the gap is from HSE06 made self-consistent with it.", "The remaining notes are on the crystal's structure and ground state.", "Nearly all the compounds of Fr from which the hull is built are copies of like elements' compounds, so a missing competing phase is likelier than usual."], "structure": {"cell": {"a": 6.18, "c": 8.833}, "sites": [["Fr", "4d", 0, 0.5, 0.25], ["Ni", "2a", 0, 0, 0], ["H", "4e", 0, 0, 0.1726], ["H", "4f", 0.1747, 0.1747, 0]], "relaxed_in": "r²SCAN", "starting_structure": "a guess, made by putting other elements into another crystal's structure, with its cell estimated from like compounds, by learned potentials and a fit to DFT's volumes"}, "values": {"band_gap_eV": 3.46, "gap_type": "indirect", "valence_top_at": "Γ", "conduction_bottom_at": "A", "least_direct_gap_eV": 3.51, "least_direct_gap_at": "A", "band_gap_with_spin_orbit_eV": 3.42, "least_direct_gap_with_spin_orbit_eV": 3.47}, "ground_state": {"method": "r²SCAN", "program": "dft", "energy_above_hull_meV_per_atom": 0, "band_gap_eV": 2.0, "band_gap_with_spin_orbit_eV": 1.98, "magnetic_order": "none"}, "run_times": {"this_property": ["HSE06 single point (14 atoms, 32 k-points): 13 s on 16 vCPUs (Intel Xeon).", "HSE06 single point with band energies (14 atoms, 18 k-points, bands at 1 k-point): 8 s on 16 vCPUs (AMD EPYC).", "HSE06+SOC single point with band energies (14 atoms, 18 k-points, bands at 1 k-point): 11 min on 32 vCPUs (Intel Xeon).", "Together these used 6.0 vCPU-hours."]}}